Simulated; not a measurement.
{"formula": "Rb2LiBrF6", "space_group": "Pmmn", "property": "refractive index and optical absorption", "method": {"name": "r²SCAN by independent particles, moved to HSE06's gap, without excitons, local fields, phonons or spin–orbit coupling", "program": "dft", "known_error": "In our tests on 54 crystals with direct gaps over 1.2 eV, it missed the refractive index measured below the gap by 3% on average, while Abbe numbers were about a quarter too high, and absorption near the edge was often only half the measured."}, "notes": ["Local fields, which are strong in a molecule or a molecular ion, would lower the index most along its bonds, and can halve the birefringence.", "The onsets rest on HSE06's gap, which is too narrow in such halides, and leave out excitons, which lower a real edge and so take back part of that error. In our tests on five, that gap lay from 1.5 eV under the measured edge of absorption to 0.3 above it.", "Coordinates of k are in the reciprocal axes of the conventional cell.", "The remaining notes are on the crystal's structure and ground state.", "The gap of a halide in r²SCAN is typically 25 to 35% too narrow, by our tests."], "values": {"refractive_index_at_long_wavelengths": 1.57, "electronic_permittivity": 2.46, "refractive_index_at_589_nm": 1.59, "refractive_index_at_589_nm_by_polarisation": {"along a": 1.66, "along b": 1.67, "along c": 1.42}, "birefringence_at_long_wavelengths": 0.227, "birefringence_at_589_nm": 0.245, "abbe_number": 42, "onset_of_direct_absorption_at_1_per_μm_eV": 5.38, "onset_above_band_gap_eV": 0.34, "onset_of_direct_absorption_at_10_per_μm_eV": 5.72, "direct_absorption_at_589_nm_per_μm": 0, "efficiency_of_an_ideal_solar_cell_0.5_μm_thick_by_direct_absorption_percent": 0.0}, "structure": {"origin_choice": 2, "cell": {"a": 6.576, "b": 8.042, "c": 6.24}, "sites": [["Rb", "4e", 0.25, 0.0066, 0.1361], ["Li", "2a", 0.25, 0.25, 0.7069], ["Br", "2b", 0.25, 0.75, 0.6151], ["F", "4e", 0.25, 0.5124, 0.6218], ["F", "4f", 0.03, 0.25, 0.885], ["F", "4f", 0.0398, 0.25, 0.3917]], "relaxed_in": "r²SCAN", "starting_structure": "a calculated one from the Alexandria database"}, "ground_state": {"method": "r²SCAN", "program": "dft", "energy_above_hull_meV_per_atom": 56, "magnetic_order": "none"}, "notes_on_the_results": {"notes": ["Every transition is moved up by 1.48 eV, which makes the least direct gap 5.12 eV, as in HSE06. The band gap in HSE06 is 5.04 eV, and without phonons nothing is absorbed between the two.", "The transition across r²SCAN's least direct gap, at the zone-boundary point k = (0.5, 0.5, 0), is weak: its Kane energy 2|p|²/m is 0.03 eV, as a mean over polarisations (0.02 along a, 0.07 along b and 0.00 along c). Several states lie at each end, and the Kane energy is summed over those at one end. The first transition at that point whose mean Kane energy is 1 eV or more lies 1.60 eV higher.", "Some polarisation reaches 1 per μm at 5.30 eV, and at 5.41 eV all of them do, a spread of 0.12 eV. By axis, it is first reached at 5.41 eV along a, 5.40 eV along b and 5.30 eV along c.", "Up to 12 eV, the mean ε₂, smoothed by 0.1 eV, has peaks of 0.59 at 5.8 eV, 4.8 at 7.2 eV and 3.6 at 9.2 eV."]}, "run_times": {"this_property": ["HSE06 single point with band energies (20 atoms, 3×3×3 k-mesh, bands at 8 k-points): 25 s on 16 vCPUs (Intel Xeon).", "r²SCAN single point with independent-particle optics (20 atoms, 54 k-points, 138 bands, k·p interpolation between the k-points): 83 s on 4 vCPUs (Intel Xeon).", "r²SCAN single point with independent-particle optics (20 atoms, 54 k-points, 1 k-point for the optics, 38 empty bands): 24 s on 4 vCPUs (Intel Xeon).", "Together these used 14 vCPU-minutes."]}}